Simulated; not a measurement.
{"property": "adsorption energy", "adsorbate": "SiH2Cl2", "adsorbate_name": "dichlorosilane", "adsorbate_formula": "H2Cl2Si", "surface": "bare bixbyite In₂O₃(111)", "series": ["Adsorption of the chlorosilanes on bare bixbyite In₂O₃(111), changing the number of Cl", "Adsorption of the disubstituted silanes, SiH2X2, on bare bixbyite In₂O₃(111), changing the group X", "Adsorption of SiH2Cl2 on bare oxides, changing the oxide", "Adsorption of SiH2Cl2 on bixbyite In₂O₃(111), changing how the surface is ended"], "definition": "The energy of the slab with one adsorbate, less those of the relaxed clean slab and the free adsorbate, so that a negative one means binding. It has no zero-point, thermal or spin–orbit term.", "method": "Plane-wave PAW DFT, with a dipole correction and Gaussian smearing of 0.01 eV, extrapolated to none. r²SCAN+rVV10 relaxed the slabs at a cutoff of 570 eV with the Γ point. rev-vdW-DF2, RPBE-D3, HSE06-D3 and ωB97M-V are self-consistent single points on those structures, at 510 eV (570 for ωB97M-V). D3 is the dftd3 library's, with zero damping for RPBE and Becke–Johnson damping for HSE06. The free adsorbate is in a box, at Γ. The DFT code's cutoffs are the middle of a smooth edge, and its single points have its search for lower electronic states. The slab's runs have no spin, and that with the adsorbate was tested for a magnetic state.", "slab": "The slab was cut from the bulk crystal, with 3 trilayers, of which the lowest is held. Its back is bare and relaxed. Its cell has 72 O and 48 In, and one adsorbate on one side, which is 0.56 per nm².", "search": "The learned potential PET-MAD with D3 proposed poses from 80 starts and 48 further moves, and a second search proposed other sites for a product. DFT took a few steps in 18 trials, and went on to relax 6. The search was for the whole molecule, and didn't look for its reactions, whose products may lie much lower. Starts were put in contact, so a barrier may lie between the gas and a structure here.", "known_errors": "Against 25 measured energies of small molecules on bare MgO, TiO₂ and ZnO, r²SCAN+rVV10 passed our check. It missed them by 0.12 eV on average (20% of their mean), always binding too strongly, and changes between like cases by 0.08 eV (23%). The other methods' errors in the energies were 9% in rev-vdW-DF2, 17% in RPBE-D3, 24% in HSE06-D3 and 19% in ωB97M-V. None of those adsorbates had Cl or Si, so this case counts as unchecked. In 76 adsorptions of molecules on silicon and, less often, its oxide and nitride, mostly weak ones, the mean differences from our values corrected to CCSD(T) were 8% (0.05 eV) for r²SCAN+rVV10, 10% for rev-vdW-DF2, 12% for ωB97M-V, 15% for RPBE-D3 and 17% for HSE06-D3. In 70 random cases, two searches that were at least as thorough as this one differed by over 0.05 eV in five (by up to 1.2 eV, or about 50%), and in a sixth only one of them found a minimum with the molecule whole. So a lower structure is missed in a few per cent or more. In 25 cases, 1.3 to 2 times the area moved the energy by 0.02 eV on average (1%), and 0.19 at most. In 27 cases on nine crystalline faces, a slab half as thick again moved it by 0.01 eV on average (1%) and 0.08 at most, but on rutile TiO₂(110) the thickness moved it by up to 0.3 eV (12%).", "adsorption_energy_eV": {"r²SCAN+rVV10": -0.99, "rev-vdW-DF2": -0.69, "RPBE-D3": -0.55, "HSE06-D3": -1.17, "ωB97M-V": -1.01}, "agreement": "The 5 functionals agree on the sign. They span 0.62 eV, or 63% of r²SCAN+rVV10's value.", "lower_product_from_another_start": {"about": "So in r²SCAN+rVV10 the whole adsorbate is at best metastable. The barrier to this wasn't calculated and may be high, and other products may lie lower.", "binding": "It is split into ClH2Si (bonded to the surface's O) and Cl (bonded to the surface's In). Within the adsorbate 1 Si–Cl bond opened.", "energy_from_the_same_zero_eV": {"r²SCAN+rVV10": -3.11, "rev-vdW-DF2": -2.67, "RPBE-D3": -2.46, "HSE06-D3": -3.18, "ωB97M-V": -3.24}}, "log10_of_the_desorption_rate_per_s": {"about": "Only an estimate, which takes the binding energy for the barrier. Its prefactor of 1e16 per second is assumed, and could be off by two or three powers of ten. Each 0.1 eV of error in the energy is about another, and r²SCAN+rVV10 mostly binds too strongly, so the true rate is probably higher, and may lie outside the range. A reaction may come first.", "150 °C": {"r²SCAN+rVV10": 4, "range_over_the_functionals": [2, 9]}, "300 °C": {"r²SCAN+rVV10": 7, "range_over_the_functionals": [6, 11]}}, "in_r²SCAN+rVV10": {"geometry": {"about": "A bond here is a distance within 0.4 Å of the sum of two covalent radii, or 0.3 Å with H.", "binding": "Its Si is bonded to 1 O of the surface; 1 of its H is bonded to 1 In of the surface.", "bonds_to_the_surface": {"adsorbate Si (which had bonds to 2 Cl and 2 H) to surface O (which had bonds to 3 In)": {"ang": [1.78], "bond_index_ICOBI": [0.53]}, "adsorbate H (which had bonds to 1 Si) to surface In (which had bonds to 5 O)": {"ang": [2.0], "bond_index_ICOBI": [0.26]}}, "height_of_its_lowest_Si_over_the_outermost_O_ang": 1.69, "its_most_changed_bonds_free_and_adsorbed_ang": {"Si–Cl": [[2.04, 2.18], [2.04, 2.086]], "Si–H": [[1.473, 1.609], [1.473, 1.475]]}, "largest_move_in_the_slab_but_for_H_ang": {"O": 0.13}, "shortest_distance_to_its_periodic_images_ang": 11.37}, "parts_of_the_energy_eV": {"straining_the_slab": 0.35, "straining_the_adsorbate": 1.39, "joining_the_two_in_those_shapes": -2.73}, "rVV10's_term_within_the_whole_eV": -0.3, "bader_charges_e": {"net_on_the_adsorbate's_atoms": 0.11, "at_its_closest_bonds_before_and_after": {"adsorbate Si (which had bonds to 2 Cl and 2 H)": [2.91, 2.97], "surface O (which had bonds to 3 In)": [-1.24, -1.46], "adsorbate H (which had bonds to 1 Si)": [-0.68, -0.65], "surface In (which had bonds to 5 O)": [1.89, 1.88]}}, "dipole_of_the_free_adsorbate_debye": 1.12, "shift_of_the_vacuum_level_on_adsorption_eV": 0.81, "vibrations": {"about": "Harmonic and unscaled. The slab is fixed but for atoms bonded to the adsorbate (unless 6.5 or more times as heavy as their partner), so some modes are partly the slab's. The zero-point change is with all of it fixed. The adsorbed list has only modes with over 12% of their kinetic energy on the adsorbate, so it may lack the Si–O stretching against the surface, in which mostly the slab's lighter atom moves. Modes against the surface are rough, and those under 100 cm⁻¹ aren't listed.", "free_per_cm": [2277, 2264, 956, 874, 713, 596, 584, 522, 186], "adsorbed_per_cm": [2232, 1531, 1323, 1019, 732, 617, 579, 476, 411, 390, 341, 230, 197, 131, 108], "change_of_zero_point_energy_on_adsorption_eV": 0.01}, "other_relaxed_structures": [{"binding": "Its Si is bonded to 1 O of the surface; 1 of its Cl is bonded to 1 In of the surface.", "closest_bonds": ["adsorbate Si (which had bonds to 2 Cl and 2 H) to surface O (which had bonds to 3 In), 1.79 Å", "adsorbate Cl (which had bonds to 1 Si) to surface In (which had bonds to 5 O), 2.79 Å"], "energy_from_the_same_zero_eV": -0.84}, {"binding": "Its Cl is near enough to the surface's In for a long or partial bond.", "closest_bonds": ["adsorbate Cl (which had bonds to 1 Si) to surface In (which had bonds to 5 O), 3.06 Å"], "energy_from_the_same_zero_eV": -0.76}], "structure": {"about": "In Å, from the slab's nearest atom, with z along the outward normal.", "cell_ang": [[14.324, 0.0, 0.0], [-7.162, 12.405, 0.0], [0.0, 0.0, 29.0]], "adsorbate": ["Si 0.52 0.53 1.62", "H 1.55 1.49 0.83", "H 0.81 -0.85 2.07", "Cl -1.33 1.36 2.08", "Cl 1.58 1.42 3.30"], "nearest_atoms_of_the_slab": ["O 0.00 0.00 0.00", "In 1.86 0.85 -1.05", "O 3.71 -0.12 -0.52", "O 0.31 2.04 -1.91", "O 1.70 -3.00 -0.11", "O 3.27 2.31 -1.73", "O -1.96 3.05 -0.64", "In -1.58 1.04 -1.19", "In -0.01 -2.00 -0.92", "O -3.44 0.30 -0.48", "O 1.59 -0.99 -2.12"]}}, "orbital_levels_from_the_vacuum_eV": {"about": "A thin slab's edges differ from a thick crystal's, and may be those of either face. An empty level within 1.2 eV of the vacuum is left out.", "r²SCAN+rVV10": {"clean_slab_over_the_whole_zone": {"highest_filled": -6.5, "lowest_empty": -5.09}, "free_adsorbate": {"highest_filled": -8.08}, "with_the_adsorbate_on_the_mesh": {"highest_filled": -7.0, "lowest_empty": -5.85, "shares_of_those_on_the_adsorbate": [0.82, 0.02]}}, "HSE06": {"clean_slab_over_the_whole_zone": {"highest_filled": -7.18, "lowest_empty": -4.79}, "free_adsorbate": {"highest_filled": -8.72}, "with_the_adsorbate_on_the_mesh": {"highest_filled": -7.56, "lowest_empty": -5.62, "shares_of_those_on_the_adsorbate": [0.83, 0.01]}}}, "runs_below": "They are those on the slab with its adsorbate, and any that ran out of memory. The references' had like inputs, and are left out with their warnings. The first steps were stopped after six on purpose, which the DFT code can call a failure.", "run_times": ["search for poses with the learned potential PET-MAD-S 1.6.0 and D3 (125 atoms): 1,525 s on 16 vCPUs (AMD EPYC).", "r²SCAN+rVV10 first steps from several poses in the DFT code, 6 runs (125 atoms): 170 to 701 s each on 8 vCPUs (AMD EPYC).", "r²SCAN+rVV10 relaxation, 5 runs (125 atoms): 175 to 496 s each on 8 vCPUs (AMD EPYC).", "relaxations with a learned potential, and not DFT (125 atoms): 26 s on one shared H100.", "r²SCAN+rVV10 forces at displaced structures, for vibrations, in the DFT code (125 atoms): 2,194 s on 8 vCPUs (AMD EPYC).", "r²SCAN+rVV10 single point, 4 runs (125 atoms): 99 to 198 s each on 16 vCPUs (AMD EPYC).", "rev-vdW-DF2 and RPBE single points, 2 runs (125 atoms): 81 to 97 s each on 8 vCPUs (AMD EPYC).", "HSE06 single point, 2 runs (125 atoms): 14 to 16 s each on one H200.", "ωB97M-V single point, 2 runs (125 atoms): 28 to 29 s each on one H200."]}